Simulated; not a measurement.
{"formula": "Ca2YTcO6", "space_group": "P2_1/c", "property": "effective masses", "method": {"name": "r²SCAN without spin–orbit coupling or phonons, as the bare bands' conductivity masses, averaged over each edge's carriers at 300 K", "program": "The DFT code and BoltzTraP2 26.3.1"}, "notes": ["A carrier's mass is the harmonic mean over directions.", "The distance to the next band is the least at one k-point, among the states within 0.1 eV of the edge.", "A density-of-states mass is that of one band with both spins which would hold as many carriers.", "The moments are held in their order, which a real crystal may have lost at 300 K. Another order, even of nearly the same energy, can halve or double a heavy mass.", "Coordinates of k are in the reciprocal axes of the conventional cell.", "The remaining notes are on the crystal's structure and ground state.", "r²SCAN can choose the wrong magnetic order, or give one to a crystal that really has none."], "caution": "Some of these results are doubtful; see the notes after them.", "values": {"electron_mass_mₑ": 4.9, "electron_masses_by_direction_mₑ": {"at 22° from [101]": 2.7, "along b": 6.3, "at 14° from [10−1]": 12}, "electron_density_of_states_mass_mₑ": 5.5, "effective_density_of_conduction_states_at_300_K_per_cm3": 3.3e+20, "conduction_bottom_at": "near k = (0.3, 0, −0.54)", "distance_to_the_next_conduction_band_of_its_spin_eV": 0.0, "distance_to_the_conduction_bottom_of_the_other_spin_eV": 0.77, "hole_mass_mₑ": 4.2, "hole_masses_by_direction_mₑ": {"along b": 2.9, "at 9° from a": 4.5, "at 9° from the normal to the ab plane": 7.0}, "hole_density_of_states_mass_mₑ": 4.0, "effective_density_of_valence_states_at_300_K_per_cm3": 2e+20, "valence_top_at": "near k = (0.5, 0.47, 0)", "distance_to_the_next_valence_band_of_its_spin_eV": 0.0, "distance_to_the_valence_top_of_the_other_spin_eV": 1.84}, "structure": {"cell": {"a": 5.562, "b": 5.778, "c": 9.705, "beta": 124.91}, "sites": [["Ca", "4e", 0.2669, 0.0561, 0.7474], ["Y", "2a", 0, 0, 0], ["Tc", "2d", 0.5, 0, 0.5], ["O", "4e", 0.1595, 0.0417, 0.2692], ["O", "4e", 0.2717, 0.6898, 0.0584], ["O", "4e", 0.3849, 0.2207, 0.0627]], "relaxed_in": "r²SCAN", "starting_structure": "a calculated one from the Alexandria database"}, "ground_state": {"method": "r²SCAN", "program": "dft", "energy_above_hull_meV_per_atom": 25, "magnetic_order": "ferromagnetic"}, "notes_on_the_results": {"notes": ["HSE06 puts the conduction bottom at Γ, so the electrons' masses may differ from these.", "The gap of these bands, 0.10 eV, is well under HSE06's, 1.38, but HSE06 can overstate the gaps of such compounds, so either may be the nearer.", "The real crystal may be a metal, without these band edges.", "The remaining notes are on the crystal's structure and ground state.", "Without a U, the gap in r²SCAN of a compound with moments on an open d shell can be several times too narrow."], "on_the_method": {"known_error": "We have no test on magnets or on bands as narrow as its electrons' and holes', whose masses depend strongly on the functional, and whose real carriers often hop as small polarons."}}, "run_times": {"this_property": ["r²SCAN single point with band energies, 6 runs (20 atoms, 192 k-points, spin-polarised): from 26 s (bands at 2 k-points) to 2.0 min (bands at 320 k-points) on 16 vCPUs, summing to 5.7 min.", "BoltzTraP2, band interpolation and Boltzmann transport (20 atoms, 6 bands, 578 irreducible k-points): 5 s on 4 vCPUs (AMD EPYC).", "Together these used 91 vCPU-minutes."]}}